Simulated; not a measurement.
{"film": "amorphous In–Ga–Zn oxide (In:Ga:Zn = 4:2:3)", "defect": "an oxygen vacancy", "method": "Plane-wave PAW DFT in VASP 6.6.1, with the potentials In_d, Ga_d_GW, Zn, O and H, at 450 eV, in a periodic amorphous cell of about 72 metal atoms, made self-consistent at the one k-point (¼, ¼, ¼). Each run begins with a rough one in PBEsol, which in a charged cell gives a BRMIX warning, as it starts from neutral atoms. Every run is a single point at a structure that r²SCAN relaxed in our DFT code, in a cell that a learned potential had quenched. A defect's structure is a minimum from a search about one site. It needn't be the lowest there, nor its charge the stable one. The cell has one defect for about 100 O, and a uniform background cancels any charge. Its O are matched to the perfect film's by the least movement, which also names any vacant site, and a distance from the defect is from the nearest of that site and its H. r²SCAN and LAK are meta-GGAs, and HSE06 is a screened hybrid. A quadrupole coupling, as NMR sees it, is C_Q = eQV_zz/h, where V_zz is the largest principal value in size of the electric field gradient at the nucleus, with the atoms at rest and no spin. η is that tensor's asymmetry, from 0 to 1, and near 1 the sign of C_Q means little. Q is 2.85783 for ²H, −25.58 for ¹⁷O, 772 for ¹¹⁵In, 107 for ⁷¹Ga and 122 for ⁶⁷Zn, in mb (Pyykkö, Mol. Phys. 116, 1328, 2018), the last good to 8%. The cores are frozen, so their polarisation is left out. The atoms described are any H, any hydroxyl's O, the nearest metal to any H on metal and, where electrons are trapped, the nearby metal or pair of metals whose spheres gain most s electrons in r²SCAN. Beside an H, those must also match the metals that hold the electrons in our DFT code. If that leaves no O or no metal, the most changed one is added, which is that within 4 Å whose 1s level the defect moves most, up or down. In, Ga and Zn count as bonded to O within 2.65, 2.35 and 2.5 Å, and to H within 2.45, 2.2 and 2.25, and H to O within 1.3.", "film's_making": "The film is modelled by 6 cubic, periodic and stoichiometric cells of 168 atoms, with no surface and no hydrogen of their own. A learned potential cooled each from a melt, at 10 K/ps from 1,900 to 700 K, at no pressure. 2 more of this film's cells were dropped for beginning to crystallise. r²SCAN relaxed the cells to zero pressure, though a cube keeps a shear stress of about 1 GPa, and aged them: it put a vacancy (neutral, and +2) or a proton at each O, or a hydride beside each metal atom, relaxed, undid that and relaxed again, and kept any form that was over 0.04 eV lower with no O–O or metal–metal bond. A wider search can still find lower ones. A sputtered or ALD film isn't made so, and its structure may differ.", "known_errors": "Against PySCF's r²SCAN with all electrons in 11 small molecules, the gradients at In, Ga and Zn were on average 10 to 12% too small with the usual potentials, and 2 to 4% with semicore ones, which free the next s and p shells. With either they were about 4% too small at O, and 3% too large at H. In four cells of amorphous InGaZnO₄, semicore potentials raised In's by 10%, Ga's by 9% and Zn's by 4%. No value here is corrected for that. In five defects' cells with the usual potentials, a cutoff of 600 eV or four k-points moved an element's in r²SCAN by under 1% on average. No larger cell was tried, and no second code has repeated a film.", "lab_check": "Against seven measured couplings of Zn, Ga and O in crystalline oxides and hydroxides, r²SCAN's median miss was 20%, which misses our bar of 15%, LAK's 20% and HSE06's 18%. r²SCAN's were 20 to 26% too small at three Ga, 43% at the one Zn, and up to 17% too large at three O. With semicore potentials, which we tried afterwards, its median miss was 18%. We found none at In or H, or in a film.", "series": "Quadrupole couplings: oxygen vacancies in amorphous In–Ga–Zn oxide (In:Ga:Zn = 4:2:3)", "cell": {"name": "cell 2, site 73", "atoms_with_no_defect": "In32 Ga16 Zn24 O96", "side_Å": 12.93, "film's_density_g/cm³": 6.04}, "charge": "0", "metals_about_the_vacant_site_in_the_perfect_film": "In2Zn2", "atoms_within_4_Å_of_the_defect_or_described_below,_by_their_numbers_in_this_cell,_xyz_in_Å": "the vacant site: 0.00 0.00 0.00; In 6: 1.59 -0.64 -0.04; In 21: 0.22 1.05 -1.87; Zn 64: -1.79 -1.31 -0.09; Zn 65: 0.02 -0.07 2.62; O 92: -1.57 -0.94 1.88; O 144: 1.72 -0.68 2.08; O 83: -2.79 0.39 -0.36; O 72: -0.87 -2.06 -1.99; O 85: 1.61 2.54 -0.53; O 111: 1.80 -2.77 -0.42; O 105: -1.44 2.50 -1.66; In 5: -2.43 2.33 0.20; O 165: 1.86 -0.04 -2.90; O 89: 3.53 -0.08 -0.56; O 87: -0.67 -3.56 0.23; O 84: -1.04 0.52 -3.46; Ga 36: 0.42 -3.32 -1.52; O 166: -1.31 3.43 1.43", "about_this_form": ["In r²SCAN this form's highest filled level lies 0.3 to 0.7 eV under the conduction edge. "], "nuclei": [{"nucleus": "¹⁷O of atom 165", "is": "the most changed O within 4 Å", "neighbours_(and_how_many_O_each_metal_has)": "Ga at 1.81 Å (4 O), Zn at 1.92 Å (4 O), In at 2.23 Å (5 O)", "from_the_defect_Å": 3.45, "in_the_perfect_film": "Ga at 1.84 Å (4 O), Zn at 1.99 Å (4 O), In at 2.22 Å (6 O), In at 2.61 Å (5 O)", "moved_from_there_Å": 0.48, "in_the_perfect_film_in_r²SCAN": {"C_Q_MHz": 3.77, "η": 0.56}, "C_Q_MHz": {"r²SCAN": 5.13, "LAK": 4.76, "HSE06": 5.39}, "η": {"r²SCAN": 0.15, "LAK": 0.16, "HSE06": 0.15}}, {"nucleus": "¹¹⁵In of atom 6", "is": "a metal with a share of the trapped electrons", "neighbours": "O at 2.08, 2.13 and 2.17 Å; nearest metal In at 2.84 Å", "from_the_defect_Å": 1.72, "in_the_perfect_film": "O at 2.02, 2.07, 2.10, 2.12 and 2.61 Å; nearest metal Zn at 3.04 Å", "moved_from_there_Å": 0.42, "s_electrons_gained_in_r²SCAN": 0.13, "in_the_perfect_film_in_r²SCAN": {"C_Q_MHz": 207, "η": 0.7}, "C_Q_MHz": {"r²SCAN": -204, "LAK": -223, "HSE06": -223}, "η": {"r²SCAN": 0.55, "LAK": 0.49, "HSE06": 0.53}}, {"nucleus": "¹¹⁵In of atom 21", "is": "a metal with a share of the trapped electrons", "neighbours": "O at 2.09, 2.21, 2.23, 2.35 and 2.44 Å; nearest metal In at 2.84 Å", "from_the_defect_Å": 2.16, "in_the_perfect_film": "O at 2.08, 2.14, 2.17, 2.22, 2.31 and 2.32 Å; nearest metal Ga at 3.00 Å", "moved_from_there_Å": 0.12, "s_electrons_gained_in_r²SCAN": 0.08, "in_the_perfect_film_in_r²SCAN": {"C_Q_MHz": -149, "η": 0.9}, "C_Q_MHz": {"r²SCAN": -221, "LAK": -226, "HSE06": -236}, "η": {"r²SCAN": 0.86, "LAK": 0.8, "HSE06": 0.85}}], "other_atoms_within_4_Å": {"columns": "the atom (and its neighbours), its distance from the defect in Å, C_Q in MHz in the perfect film in r²SCAN, the same here in r²SCAN, LAK and HSE06, and η here in r²SCAN", "rows": ["Zn 64 (4 O, was 5 O) 2.22 -13.1 -11.1 -11.3 -11.3 0.96", "Zn 65 (3 O, was 4 O) 2.62 32.1 54.8 55.7 55.2 0.34", "O 92 (GaZn3) 2.63 -1.79 1.65 1.57 1.73 0.74", "O 144 (In2Zn2) 2.79 2.60 3.16 2.91 3.34 0.25", "O 83 (In2Zn) 2.84 5.99 6.16 5.87 6.35 0.25", "O 72 (Ga2Zn2) 2.99 -3.03 2.86 2.74 2.98 0.69", "O 85 (InGa2) 3.05 5.76 5.59 5.25 5.78 0.81", "O 111 (In3Ga) 3.33 2.78 2.35 2.23 2.38 0.42", "O 105 (In2Zn2) 3.33 0.74 -0.59 -0.66 0.58 0.91", "In 5 (4 O) 3.37 -356 -326 -322 -350 0.46", "O 89 (InGaZn) 3.58 4.90 5.01 4.60 5.24 0.28", "O 87 (In2Ga) 3.63 4.20 -3.68 -3.44 -3.92 0.61", "O 84 (InGaZn) 3.65 4.23 4.01 3.71 4.19 0.42", "Ga 36 (5 O) 3.68 13.4 15.9 16.2 16.4 0.55", "O 166 (InZn2) 3.94 4.95 4.97 4.48 5.24 0.32"]}, "run_times": ["r²SCAN ground state, with core levels and field gradients, in VASP, 2 runs (167 to 168 atoms): 508 to 697 s each on 16 vCPUs (AMD EPYC, Intel Xeon).", "LAK ground state, with core levels and field gradients, in VASP (167 atoms): 1,055 s on 16 vCPUs (Intel Xeon).", "HSE06 ground state, with core levels and field gradients, in VASP (167 atoms): 2,787 s on 16 vCPUs (AMD EPYC)."]}